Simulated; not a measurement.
{"formula": "Ca2ZnSi2O7", "space_group": "P-42_1m", "property": "the electronic and static permittivities, Born charges and optical vibrations at Γ", "method": {"name": "the dielectric response, starting from the crystal as relaxed in r²SCAN", "program": "our DFT code", "run_in": "r²SCAN", "as_run": ["Our DFT code calculated the response to a field and the vibrations at Γ by perturbation theory in r²SCAN, for the relaxed crystal."], "by_quantity": ["birefringence: r²SCAN, of the electrons alone, at long wavelengths; in size", "refractive index: r²SCAN, of the electrons alone, at long wavelengths"], "in_general": "Perturbation theory gives the electronic permittivity and, except in most magnets, the Born charges. Where it can't take the ground state's functional, another stands in. Harmonic vibrations give the ions' part. Against measurements, r²SCAN's electronic permittivity was typically 5% off (HSE06's 2%), at worst 31% high or 66% low, and the top frequency 3%. Across 120 crystals, r²SCAN's static permittivity was typically 4% off below 20, and 21% above. Our DFT code gives the electrons' response and force constants. A repeat uses VASP. Our own scripts take slopes where runs give only forces or Berry phases, impose symmetry and sum rules, find the modes, and apply Gonze and Lee's formulas."}, "notes": ["Our DFT code calculated the response to a field and the vibrations at Γ by perturbation theory in r²SCAN, for the relaxed crystal."], "structure": {"cell": {"a": 7.81, "c": 4.992}, "sites": [["Ca", "4e", 0.1681, 0.6681, 0.4967], ["Zn", "2a", 0, 0, 0], ["Si", "4e", 0.359, 0.859, 0.066], ["O", "2c", 0, 0.5, 0.8167], ["O", "4e", 0.3584, 0.8584, 0.746], ["O", "8f", 0.0823, 0.1852, 0.7796]], "relaxed_in": "r²SCAN", "starting_structure": "a measured one from the Crystallography Open Database"}, "values": {"electronic_permittivity": 2.88, "static_permittivity": 10.8, "refractive_index": 1.697, "birefringence": 0.01, "lowest_optical_vibration_at_Γ_in_cm⁻¹": 54, "highest_vibration_at_Γ_without_the_longitudinal_shift_in_cm⁻¹": 1026, "highest_vibration_at_Γ_with_the_longitudinal_shift_in_cm⁻¹": 1091}, "notes_on_the_results": {"notes": ["Electronic permittivity ε∞, with the ions held: 2.89 in the plane of a and b and 2.86 along c, with a mean of 2.88. Well below the gap and above the vibrations, the mean gives a refractive index of 1.697, and the birefringence is 0.010, with the lower index for a field along c.", "Born charges in e, as means over directions: Ca +2.43 (principal values +2.19, +2.38 and +2.72), Zn +2.00 (principal values +1.64, +2.18 and +2.18), Si +2.88, O1 −1.93 (principal values −2.87, −1.55 and −1.37), O2 −1.75 (principal values −2.20, −1.61 and −1.44), O3 −1.80 (principal values −2.20, −1.69 and −1.50).", "Static permittivity, with the ions free and the cell held: 12.6 in the plane of a and b and 7.32 along c, with a mean of 10.8. Of the 7.93 that the ions add to the mean, 3.87 comes from the vibration at 124 cm⁻¹ (kinetic energy 45% Ca, 32% O and 16% Zn). The lowest vibration that adds 0.1 or more is at 69 cm⁻¹ (51% O, 24% Ca and 17% Zn), and adds 0.18. The polar vibrations' mean frequency, weighted by what each adds and taken over inverse squares, is 149 cm⁻¹.", "Optical vibrations at Γ, without the longitudinal shift, run from 54 to 1026 cm⁻¹, and number 69. The lowest one's kinetic energy is 48% Ca and 48% O, and the highest one's 72% O and 28% Si. With the field that a long polar wave brings, the highest frequency in any direction is 1091 cm⁻¹, and that vibration's kinetic energy is 52% O and 48% Si."]}, "run_times": {"this_calculation": ["Our DFT code, r²SCAN DFPT Γ-point phonons, permittivity and Born charges with their ground state (24 atoms, 45 k-points, further k-points of its own for the field's response): 62 s on 16 vCPUs (Intel Xeon)."]}}